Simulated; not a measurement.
{"formula": "Mg5Au3", "space_group": "I4/mcm", "property": "Bader charges", "method": {"name": "r²SCAN, with Bader's analysis of the density", "program": "our DFT code", "known_error": "In our tests on over 100 crystals, our DFT code's and VASP's mean charges of an element differed by 0.01 e in the median, and by about 0.3 e at most, in perchlorates, where our DFT code's match a calculation with all the electrons."}, "notes": ["Sites are numbered by element in the order of the structure's list, and are given only where an element's atoms differ by 0.05 e or more.", "A Bader charge is not an oxidation state: in a salt it's usually smaller, and in an alloy it also counts how the atoms share the space.", "Our own script averages the atoms' charges, and gives any maximum of the density on a bond between two like atoms of a non-metal or metalloid to those atoms.", "Electrons between the atoms, as in an electride, count as an atom's unless the density has a maximum there.", "The values leave out spin–orbit coupling."], "caution": "The crystal's structure or ground state is in some doubt; see the notes after the results.", "values": {"mean_charges_e": {"Mg": 1.5, "Au": -2.5}, "charges_of_unlike_sites_e": {"Mg1": 1.57, "Mg2": 1.48, "Au1": -3.04, "Au2": -2.23}, "mean_basin_volumes_Å3": {"Mg": 7.3, "Au": 39.3}}, "structure": {"cell": {"a": 7.045, "c": 12.446}, "sites": [["Mg", "4c", 0, 0, 0], ["Mg", "16l", 0.164, 0.664, 0.1513], ["Au", "4a", 0, 0, 0.25], ["Au", "8h", 0.3607, 0.8607, 0]], "relaxed_in": "r²SCAN", "starting_structure": "a guess, made by putting other elements into another crystal's structure, and relaxing or resizing it with learned potentials"}, "ground_state": {"method": "r²SCAN", "program": "our DFT code", "energy_above_hull_meV_per_atom": 40, "magnetic_order": "none"}, "notes_on_the_results": {"notes": ["The remaining notes are on the crystal's structure and ground state.", "The crystal lies 40 meV per atom above another structure of this formula, one from Alexandria in space group I4/mcm too but with its atoms arranged differently."]}, "run_times": {"this_property": ["Our DFT code, r²SCAN single point with Bader charges (16 atoms, 288 k-points): 32 s on 4 vCPUs (Intel Xeon)."]}}